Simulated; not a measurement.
{"formula": "CrS2", "space_group": "P-3m1", "property": "relaxed structure and formation energy", "method": {"name": "r²SCAN+rVV10", "program": "dft", "known_error": "On layered crystals in our tests, it missed measured formation enthalpies by 0.08 eV per atom and volumes by 1.9% on average. Its competing phases and elements may have used any of our builds. Put on one zero, their energies agreed within 0.13 meV per atom in nine of ten, but about one magnetic run in fifty ended in another state."}, "notes": ["A learned potential took the relaxation's first steps, and DFT finished it. No distortion of lower symmetry was looked for, except any that an order of spins or orbitals brings, so the crystal may be unstable against one.", "The hull is built from a list of measured and predicted phases of these elements, in the same method. Most of those were relaxed by a learned potential and then loosely by DFT, which in a few left the potential's cell as it was.", "In our tests the cohesive energies of 22 transition metals missed by 0.4 eV per atom on average, and a compound carries its elements' errors in proportion.", "The states at the Fermi level are averaged over about 0.1 eV.", "The formation energy is relative to antiferromagnetic bcc Cr and orthorhombic S₈.", "The relaxed crystal is itself among the listed phases, one from the Materials Project.", "Without a U, r²SCAN+rVV10 can turn an insulating sulfide or selenide with moments into a metal, as r²SCAN did GaV₄S₈ in our tests, though most such metals had no gap in HSE06 either.", "r²SCAN+rVV10 can give a metal moments that are too large, or that the real one lacks, and can choose the wrong order."], "values": {"formation_energy_eV_per_atom": -0.762, "energy_above_hull_meV_per_atom": 120, "cohesive_energy_eV_per_atom": 4.06, "band_gap_eV": 0.0, "states_at_fermi_level_per_eV_per_atom": 0.52, "unenhanced_sommerfeld_coefficient_mJ_per_K2_per_mol_of_atoms": 1.23, "density_g_per_cm3": 3.73, "volume_Å3_per_atom": 17.23, "magnetic_order": "ferromagnetic", "kind_of_order_is_decided_in_this_method": true, "net_moment_μB_per_formula_unit": 2.12, "dimensions_of_bonding": 2, "is_polar": false, "nearest_neighbours_Å": {"Cr–S": 2.35}, "neighbours": {"Cr": "6 S at 2.35 Å [CrS₆ octahedron]", "S": "3 Cr at 2.35 Å"}, "shortest_distances_of_other_pairs_Å": {"Cr–Cr": 3.35}, "lowest_mixture_of_other_formulas": [{"formula": "Cr2S3", "space_group": "R-3", "share_of_atoms": 0.833, "formation_energy_eV_per_atom": -1.059, "structure_is_from": "the Materials Project"}, {"formula": "S", "share_of_atoms": 0.167}], "energy_above_that_mixture_meV_per_atom": 120}, "structure": {"cell": {"a": 3.35, "c": 5.318}, "sites": [["Cr", "1a", 0, 0, 0], ["S", "2d", "1/3", "2/3", 0.2515]], "relaxed_in": "r²SCAN+rVV10", "before_relaxation": {"source": "a calculated one from the Materials Project", "space_group": "P-3m1", "cell": {"a": 3.358, "c": 5.443}, "sites": [["Cr", "1a", 0, 0, 0], ["S", "2d", "1/3", "2/3", 0.2459]]}}, "notes_on_the_results": {"notes": ["Through its 6 S, Cr shares edges with 6 Cr.", "The strongest bonds, judged by their lengths, form layers, and the shortest contact between those is S–S at 3.28 Å.", "Another structure of this formula, one built by analogy in space group P6_3/mmc, lies 56 meV per atom above the crystal."]}, "run_times": {"relaxation_and_ground_state": ["The learned potential PET-OMat, first guess at the structure, which DFT may not use (3 atoms): 8 s on 4 vCPUs (Intel Xeon).", "r²SCAN+rVV10 single point, 6 runs: from 6 s (3 atoms, 196 k-points, spin-polarised) to 9 s (6 atoms, 588 k-points, spin-polarised, light settings) on 4 vCPUs (AMD EPYC), summing to 43 s.", "r²SCAN+rVV10 single point, 6 runs (spin-polarised, light settings): from 6 s (12 atoms, 294 k-points) to 11 s (12 atoms, 288 k-points) on 16 vCPUs (AMD EPYC), summing to 54 s.", "r²SCAN+rVV10 relaxation, 7 runs (spin-polarised): from 7 s (3 atoms, 847 k-points, 7 steps) to 24 s (3 atoms, 6,400 k-points, 6 steps) on 16 vCPUs (AMD EPYC), summing to 1.9 min.", "r²SCAN+rVV10 single point with band energies (3 atoms, 6,400 k-points, bands at 529 k-points, spin-polarised): 13 s on 16 vCPUs (AMD EPYC).", "Together these used 52 vCPU-minutes."]}}